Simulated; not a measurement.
{"formula": "Sr6YGa(BO3)6", "space_group": "R-3", "property": "electric field gradients and quadrupole couplings", "method": {"name": "r²SCAN", "program": "dft", "known_error": "In our tests on 74 crystals, 83 quadrupole couplings of various elements lay typically 10% from the measured ones, and within 25% four times in five, though small ones can be far off."}, "notes": ["The gradients are for atoms at rest. Vzz is the tensor's principal value of largest size. A coupling is the size of eQVzz/h, for the isotope's tabulated quadrupole moment Q (Stone, IAEA, INDC(NDS)-0833, 2021). A site's number counts its element's sites in the structure's order.", "The remaining notes are on the crystal's structure and ground state.", "The gap in r²SCAN is typically 20 to 30% too narrow, by our tests."], "caution": "Some of these results are doubtful; see the notes after them.", "structure": {"cell": {"a": 12.19, "c": 9.134}, "sites": [["Sr", "18f", 0.0422, 0.4715, 0.305], ["Y", "3a", 0, 0, 0], ["Ga", "3b", 0, 0, 0.5], ["B", "18f", 0.057, 0.1919, 0.2419], ["O", "18f", 0.0069, 0.2628, 0.1914], ["O", "18f", 0.0324, 0.8714, 0.151], ["O", "18f", 0.0433, 0.1563, 0.3879]], "relaxed_in": "r²SCAN", "starting_structure": "a calculated one from the Materials Cloud three-dimensional crystals database, as copied in the data set Massive Atomic Diversity"}, "values": {"sites": {"Sr": {"Vzz_1e21_V_per_m2": -5.39, "asymmetry": 0.68, "isotope": "87Sr", "quadrupole_coupling_size_MHz": 39.7, "highest_NQR_line_MHz": 6.37}, "Y": {"Vzz_1e21_V_per_m2": -4.04, "asymmetry": 0.0}, "Ga": {"Vzz_1e21_V_per_m2": 0.71, "asymmetry": 0.0, "Vzz_axis": "along c", "isotope": "69Ga", "quadrupole_coupling_size_MHz": 2.94, "highest_NQR_line_MHz": 1.47}, "B": {"Vzz_1e21_V_per_m2": 2.67, "asymmetry": 0.2, "isotope": "11B", "quadrupole_coupling_size_MHz": 2.62, "highest_NQR_line_MHz": 1.32}, "O1": {"Vzz_1e21_V_per_m2": -6.06, "asymmetry": 0.46, "isotope": "17O", "quadrupole_coupling_size_MHz": 3.75, "highest_NQR_line_MHz": 1.08}, "O2": {"Vzz_1e21_V_per_m2": -5.73, "asymmetry": 0.78, "isotope": "17O", "quadrupole_coupling_size_MHz": 3.55, "highest_NQR_line_MHz": 0.973}, "O3": {"Vzz_1e21_V_per_m2": 6.81, "asymmetry": 0.91, "isotope": "17O", "quadrupole_coupling_size_MHz": 4.22, "highest_NQR_line_MHz": 1.13}}}, "ground_state": {"method": "r²SCAN", "program": "dft", "energy_above_hull_meV_per_atom": 0, "magnetic_order": "none"}, "notes_on_the_results": {"notes": ["By Löwdin's projections, Ga's p orbital along the axis of Vzz holds 0.41 electrons, and the two across it 0.44 each on average. These counts move charge from anions to cations, so they compare only between sites with like neighbours, and to about 0.03 electron. So small an imbalance says little about the gradient.", "Where the asymmetry is near 1, Vzz's sign and axis say little."]}, "run_times": {"this_property": ["r²SCAN single point with electric field gradients (32 atoms, 100 k-points): 11 s on 16 vCPUs (AMD EPYC).", "r²SCAN single point (32 atoms, 100 k-points): 18 s on 16 vCPUs (AMD EPYC).", "Together these used 7.7 vCPU-minutes."]}}